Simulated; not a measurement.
{"formula": "Ru(HF2)F4", "space_group": "P-1", "property": "magnetic ground state among collinear orders", "method": {"name": "r²SCAN+rVV10", "program": "dft", "known_error": "On insulators without a U in our tests, it told rightly whether a magnet has a net moment or is an antiferromagnet in 124 of 135, missed measured ordered moments by 0.4 μB on average, and gave an order to 9 of 22 that really have none. Its competing phases and elements may have used any of our builds. Put on one zero, their energies agreed within 0.13 meV per atom in nine of ten, but about one magnetic run in fifty ended in another state."}, "notes": ["The moments are spins alone, and a site's is that within a sphere whose radius is about 0.4 of its atom's shortest bond. That holds only a third to three quarters of a 4d or 5d ion's spin.", "A label such as F1 counts that element's sites, in the structure's order.", "Without a U, the gap in r²SCAN+rVV10 of a compound with moments on an open d shell can be several times too narrow."], "caution": "Some of these results are doubtful; see the notes after them.", "values": {"magnetic_order": "antiferromagnetic", "kind_of_order_is_decided_in_this_method": true, "net_moment_μB_per_formula_unit": 0.0, "site_moments_μB": {"Ru": [1.53, -1.53], "F1": [0.18, -0.18], "F2": [0.18, -0.18]}, "list_of_orders": [{"order": "the ground state's order (spins opposed in all of the Ru–Ru pairs at 4.87 Å, half at 4.92 Å, all at 5.09 Å and none at 5.38 Å)", "energy_meV_per_magnetic_atom": -3.6}, {"order": "spins opposed in all of the Ru–Ru pairs at 4.87 Å, half at 4.92 Å, all at 5.09 Å and all at 5.38 Å", "energy_meV_per_magnetic_atom": -3.4}, {"order": "spins opposed in all of the Ru–Ru pairs at 4.87 Å, half at 4.92 Å, none at 5.09 Å and all at 5.38 Å", "energy_meV_per_magnetic_atom": -2.9}, {"order": "spins opposed in none of the Ru–Ru pairs at 4.87 Å, all at 4.92 Å, all at 5.09 Å and none at 5.38 Å", "energy_meV_per_magnetic_atom": -2.6}, {"order": "parallel spins", "energy_meV_per_magnetic_atom": 0}]}, "structure": {"cell": {"a": 4.925, "b": 4.874, "c": 5.084, "alpha": 90.66, "beta": 114.3, "gamma": 119.7}, "sites": [["Ru", "1a", 0, 0, 0], ["H", "1f", 0.5, 0, 0.5], ["F", "2i", 0.1258, 0.3779, 0.2322], ["F", "2i", 0.1929, 0.2365, 0.7749], ["F", "2i", 0.4554, 0.0657, 0.277]], "relaxed_in": "r²SCAN+rVV10", "starting_structure": "a calculated one from the Alexandria database"}, "ground_state": {"method": "r²SCAN+rVV10", "program": "dft", "energy_above_hull_meV_per_atom": 24}, "notes_on_the_results": {"notes": ["By their coarse meshes of k-points, the list's energies can be several meV off.", "Spins are opposed in all of the Ru–Ru pairs at 4.87 Å and in half at 4.92 Å. The spins form alternating (0 1 −1) layers, 3.5 Å apart.", "This is the lowest state found from 13 collinear starts. The list's distances and energies, per Ru, are from rougher runs with fewer k-points, on the structure relaxed from parallel spins. With the two compared states relaxed and with the full k-points, this state lies 3.5 meV per Ru below parallel spins. The list leaves out further states, from −2.3 up.", "The ground state leaves out spin–orbit coupling, which is strong on Ru, and can change or remove the moments, and with them the order and any gap."]}}